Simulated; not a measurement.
{"formula": "Rh8SbTe2", "space_group": "Immm", "property": "electric field gradients and quadrupole couplings", "method": {"name": "r²SCAN", "program": "dft", "known_error": "In our tests on 74 crystals, 83 quadrupole couplings of various elements lay typically 10% from the measured ones, and within 25% four times in five, though small ones can be far off."}, "notes": ["The gradients are for atoms at rest. Vzz is the tensor's principal value of largest size. A coupling is the size of eQVzz/h, for the isotope's tabulated quadrupole moment Q (Stone, IAEA, INDC(NDS)-0833, 2021). A site's number counts its element's sites in the structure's order.", "Spin–orbit coupling is left out, which can move the gradients at and beside Sb and Te. In our tests it moved some heavy elements' by next to nothing, and Bi's in Bi₂Se₃ by over half."], "caution": "Some of these results are doubtful; see the notes after them.", "values": {"sites": {"Rh1": {"Vzz_1e21_V_per_m2": -2.89, "asymmetry": 0.3}, "Rh2": {"Vzz_1e21_V_per_m2": -2.73, "asymmetry": 0.04}, "Rh3": {"Vzz_1e21_V_per_m2": 2.88, "asymmetry": 0.12}, "Sb": {"Vzz_1e21_V_per_m2": -1.29, "asymmetry": 0.61, "Vzz_axis": "along b", "isotope": "121Sb", "quadrupole_coupling_size_MHz": 16.9, "highest_NQR_line_MHz": 4.76}, "Te": {"Vzz_1e21_V_per_m2": 6.95, "asymmetry": 0.3}}}, "structure": {"cell": {"a": 3.916, "b": 7.397, "c": 12.232}, "sites": [["Rh", "4g", 0, 0.2583, 0], ["Rh", "4i", 0, 0, 0.1596], ["Rh", "8l", 0, 0.2424, 0.3297], ["Sb", "2b", 0, 0.5, 0.5], ["Te", "4j", 0.5, 0, 0.3423]], "relaxed_in": "r²SCAN", "starting_structure": "a calculated one from the Alexandria database"}, "ground_state": {"method": "r²SCAN", "program": "dft", "energy_above_hull_meV_per_atom": 92, "magnetic_order": "none"}, "notes_on_the_results": {"notes": ["At Sb, a coarser mesh of k-points changes the gradient by 6%.", "By Löwdin's projections, Sb's p orbital along the axis of Vzz holds 1.10 electrons, and the two across it 1.05 each on average. These counts move charge from anions to cations, so they compare only between sites with like neighbours, and to about 0.03 electron. In our tests an imbalance of under 0.2 electron followed the gradient poorly.", "At Rh1, Rh2, Rh3 and Te, a coarser mesh of k-points may change the gradient by up to a quarter, or by 0.04 × 10²¹ V/m² where it is small."]}, "run_times": {"this_property": ["r²SCAN single point with electric field gradients (11 atoms, 1,080 k-points): 14 s on 16 vCPUs (AMD EPYC).", "r²SCAN single point with electric field gradients (11 atoms, 540 k-points): 19 s on 4 vCPUs (AMD EPYC).", "r²SCAN single point (11 atoms, 480 k-points): 31 s on 4 vCPUs (AMD EPYC).", "Together these used 7.1 vCPU-minutes."]}}